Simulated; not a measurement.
{"formula": "InIrSe3", "space_group": "R-3", "property": "spin–orbit splittings at the band edges", "method": {"name": "r²SCAN with spin–orbit coupling", "program": "dft", "known_error": "In our tests on 11 semiconductors with no atom heavier than tellurium, r²SCAN's split-off energies were typically 5% under the measured ones (in Carrier and Wei, arXiv:cond-mat/0403409), while its gaps are usually too narrow, and its spin splittings have had only one test against measurement (Sakano et al., arXiv:1205.3005)."}, "notes": ["The bands, and so the gap, were made self-consistent with spin–orbit coupling, with no atom moved.", "The crystal has an inversion, which with time reversal keeps every level twofold, so no band's spins are split.", "The ground state's gap with the coupling is from another run, whose band edges were sought in another way.", "Coordinates of k are in the reciprocal axes of the conventional cell."], "caution": "The crystal's structure or ground state is in some doubt; see the notes after the results.", "structure": {"cell": {"a": 6.573, "c": 19.561}, "sites": [["In", "3a", 0, 0, 0], ["In", "3b", 0, 0, 0.5], ["Ir", "6c", 0, 0, 0.1743], ["Se", "18f", 0.0161, 0.3159, 0.9021]], "relaxed_in": "r²SCAN+rVV10", "starting_structure": "a calculated one from the Alexandria database"}, "values": {"r²SCAN_gap_without_the_coupling_eV": 0.33, "r²SCAN_gap_with_the_coupling_eV": 0.3, "valence_top_at": "near k = (0.46, −0.06, 1.02)", "conduction_bottom_at": "Γ", "valence_spin_splitting_meV": 0, "valence_spin_splitting_coefficient_α_eV_Å": 0, "conduction_spin_splitting_meV": 0, "conduction_spin_splitting_coefficient_α_eV_Å": 0}, "ground_state": {"method": "r²SCAN+rVV10", "program": "dft", "energy_above_hull_meV_per_atom": 63, "magnetic_order": "none"}, "notes_on_the_results": {"notes": ["Without the coupling, neither edge is a threefold level that lies clear of the other bands, so no split-off energy is given.", "The remaining notes are on the crystal's structure and ground state.", "In r²SCAN+rVV10, a gap as narrow as this crystal's is often half the real one, or less."]}, "run_times": {"this_property": ["r²SCAN single point, 2 runs (10 atoms): 8 s (50 k-points) and 17 s (196 k-points) on 4 vCPUs (AMD EPYC).", "r²SCAN single point with band energies (10 atoms, 100 k-points, bands at 91 k-points): 11 s on 16 vCPUs (AMD EPYC).", "r²SCAN single point with band energies, 3 runs (10 atoms, 100 k-points): from 12 s (bands at 15 k-points) to 15 s (bands at 27 k-points) on 4 vCPUs (AMD EPYC), summing to 40 s.", "r²SCAN+SOC single point with band energies (10 atoms, 4×4×4 k-mesh, with a search for the band edges over many further k-points): 12 s on 16 vCPUs (AMD EPYC).", "Together these used 10 vCPU-minutes."]}}